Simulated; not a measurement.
{"material": "amorphous Bi₅₃Pb₃₃Ta₁₄ oxide", "nominal_atomic_percent": {"Bi": 21.41, "O": 59.6, "Pb": 13.33, "Ta": 5.66}, "how_its_cells_were_made": "The learned potential PET-MAD-S 1.6 cooled 6 melts of about 102 atoms (starting temperature 4000 to 4500 K) at 89 to 99 K/ps, with its pressure corrected to DFT's, to 45% of their starting temperature, and then to 300 K in a few ps. VASP, in r²SCAN+rVV10 without spin, then relaxed each glass's atoms and volume at 0 K. Springs kept the hot anions from pairing. So fast a quench leaves more disorder than a real glass has, and the composition may really crystallise or unmix.", "cell": "Number 6 of 6. One cell's values scatter about the glass's.", "atoms_in_the_cell": {"Bi": 22, "O": 61, "Pb": 13, "Ta": 6}, "structure": {"method": "A learned potential's quench, last relaxed in r²SCAN+rVV10 by our DFT code.", "cubic_cell_side_angstrom": 12.233, "positions_angstrom": {"Bi": [[0.7, 9.5, 6.78], [7.53, 9.49, 11.72], [3.46, 1.66, 2.69], [7.35, 10.03, 7.86], [1.95, 7.0, 3.51], [6.33, 1.89, 9.23], [0.14, 2.15, 10.22], [4.32, 7.53, 6.09], [0.44, 0.35, 1.52], [9.24, 6.67, 1.85], [10.25, 10.84, 4.53], [12.11, 5.45, 8.68], [11.73, 9.08, 1.26], [6.08, 0.05, 0.87], [4.61, 10.31, 9.82], [4.75, 4.15, 5.25], [6.13, 10.23, 3.43], [10.25, 8.15, 9.75], [3.41, 4.8, 0.73], [0.99, 2.89, 5.45], [5.98, 6.5, 11.07], [11.18, 6.56, 5.5]], "O": [[6.1, 11.09, 11.26], [4.94, 2.62, 7.93], [5.03, 5.44, 6.96], [7.54, 2.57, 3.9], [10.15, 4.72, 9.17], [4.42, 0.17, 9.39], [11.39, 11.02, 6.3], [7.92, 10.06, 5.27], [10.45, 8.78, 11.84], [2.31, 10.43, 8.08], [10.76, 5.43, 0.28], [5.26, 10.34, 7.64], [11.35, 12.14, 3.07], [1.69, 2.37, 3.49], [3.06, 1.81, 0.56], [5.8, 8.22, 12.23], [7.44, 3.79, 6.28], [6.44, 0.09, 3.26], [3.0, 11.63, 11.42], [9.04, 11.24, 10.58], [3.46, 6.73, 1.63], [11.36, 9.77, 8.97], [9.69, 1.83, 10.02], [5.74, 5.35, 0.6], [3.8, 5.98, 4.67], [10.74, 0.71, 0.27], [0.6, 4.75, 4.63], [7.2, 3.82, 9.49], [8.51, 6.11, 5.39], [5.19, 2.09, 11.03], [4.3, 10.15, 2.17], [2.72, 3.6, 6.37], [10.05, 8.37, 5.3], [2.24, 11.92, 2.73], [11.01, 6.46, 2.99], [6.35, 4.93, 3.84], [4.35, 10.97, 4.68], [2.3, 2.07, 9.92], [9.96, 3.61, 4.69], [0.05, 0.1, 9.64], [7.26, 10.64, 1.39], [8.58, 4.79, 2.56], [4.08, 3.81, 2.44], [8.03, 6.47, 11.13], [12.03, 2.77, 8.25], [0.79, 7.67, 0.35], [3.41, 8.42, 4.29], [11.92, 6.9, 10.24], [9.24, 0.45, 4.87], [7.76, 8.12, 7.21], [1.19, 5.04, 1.24], [6.62, 9.11, 9.63], [1.72, 10.55, 5.21], [6.11, 7.78, 5.11], [0.91, 4.72, 10.72], [7.82, 1.14, 0.2], [0.44, 10.76, 0.48], [11.17, 7.1, 7.69], [1.73, 9.09, 2.53], [0.74, 7.7, 5.27], [8.08, 7.88, 3.3]], "Pb": [[5.63, 6.91, 2.82], [3.6, 11.86, 6.95], [1.07, 10.42, 10.29], [9.61, 1.71, 3.05], [3.26, 8.87, 0.64], [11.7, 4.29, 2.72], [7.06, 0.87, 5.25], [6.59, 3.58, 1.85], [7.23, 5.48, 7.79], [3.44, 4.05, 8.44], [8.84, 4.35, 11.06], [10.53, 11.72, 8.35], [9.79, 2.88, 7.88]], "Ta": [[2.82, 10.34, 3.69], [8.23, 4.33, 4.63], [3.5, 1.13, 10.99], [0.22, 5.91, 12.02], [8.14, 8.11, 5.24], [9.3, 0.62, 11.39]]}}, "density": {"method": "The volume that VASP's r²SCAN+rVV10 gave after the learned potential's quench.", "known_error": "It was 4% from the measured density (root mean square) in 45 oxide glasses and dense films.", "g_per_cm3": 8.48}, "thermal_conductivity": {"method": "Calculated by the harmonic theory of Allen and Feldman, in r²SCAN+rVV10 without spin, by our plane-wave PAW DFT code. That relaxed the cell's atoms again at its volume, to 0.003 eV/Å, and found its force constants by perturbation theory, at 500 eV and Γ. They were interpolated to 4×4×4 wavevectors, with the long-ranged forces of the Born charges. A mode's diffusivity sums its couplings to the others by the heat flux, and we gave that sum's delta function a Gaussian's standard deviation of 0.69 meV, which is four spacings of the lower half of the modes. The modes have Bose–Einstein statistics, and the structure is frozen at every temperature. Anharmonicity, the long free paths of sound waves, any electrons' heat and a film's interfaces are left out.", "known_error": "It usually reads low, and it failed its check on films. For about 55 bulk oxide glasses at room temperature, it gave a median 0.8 of the measured value, and 0.65 to 1.1 for eight in ten. About a quarter of those were measured as diffusivities, which we multiplied by our own heat capacities. For 19 oxide and nitride films the median was 0.8 too, but that range was 0.5 to 1.6, and it predicted the changes between one laboratory's films no better than assuming none. In–Zn and In–Ga–Zn oxides read 0.45 to 0.75, and no oxide of Hf or Zr could be checked. Other temperatures are nearly unchecked, and the cold values can be much lower still, as Si₃N₄'s was at 100 K.", "at_300_k_w_per_m_k": 0.432, "along_x_y_and_z_at_300_k_w_per_m_k": [0.456, 0.415, 0.424], "by_temperature_w_per_m_k": {"100 K": 0.247, "150 K": 0.318, "200 K": 0.37, "250 K": 0.406, "300 K": 0.432, "400 K": 0.462, "500 K": 0.479, "600 K": 0.489}}, "dielectric_response": {"method": "Perturbation theory in r²SCAN+rVV10 by our DFT code, on a shifted 2×2×2 mesh, with the ions' part from the harmonic modes at Γ. One soft mode can dominate that part in a cell.", "known_error": "These weren't themselves checked against measurements. In 356 oxide cells both constants were a median 2% above those of a method in VASP, whose static constant erred by about 25% against measured oxides. That one was 1.6 to 1.8 times too high for five of nine films with much La or Zr, and only 0.4 to 0.6 of the four highest measured constants, those of Nb₂O₅, SrTa₂O₆, LaLuO₃ and a bismuth borate.", "electronic_dielectric_constant": 5.15, "static_dielectric_constant": 28.3, "mean_born_charges_e": {"Bi": 3.88, "O": -2.61, "Pb": 3.03, "Ta": 5.74}}, "run_times": ["r²SCAN+rVV10 relaxation, perturbation theory with a field and Allen–Feldman sums in our DFT code (102 atoms): 967 s on 16 vCPUs (AMD EPYC)."]}